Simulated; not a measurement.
{"formula": "ZrCuGaAl", "space_group": "Pmmm", "property": "relaxed structure and formation energy", "method": {"name": "r²SCAN", "program": "dft", "known_error": "On alloys and other crystals with few anions or none in our tests, it missed measured formation enthalpies by 0.05 eV per atom and volumes by 1.5% on average. Its competing phases and elements may have used any of our builds. Put on one zero, their energies agreed within 0.13 meV per atom in nine of ten, but about one magnetic run in fifty ended in another state."}, "notes": ["A learned potential took the relaxation's first steps, and DFT finished it. No distortion of lower symmetry was looked for, except any that an order of spins or orbitals brings, so the crystal may be unstable against one.", "The hull is built from a list of measured and predicted phases of these elements, in the same method. Most of those were relaxed by a learned potential and then loosely by DFT, which in a few left the potential's cell as it was.", "In our tests the cohesive energies of 22 transition metals missed by 0.4 eV per atom on average, and a compound carries its elements' errors in proportion.", "The states at the Fermi level are averaged over about 0.1 eV.", "Our list of phases has no other structure of this formula, so none was compared."], "values": {"formation_energy_eV_per_atom": -0.462, "energy_above_hull_meV_per_atom": 64, "cohesive_energy_eV_per_atom": 4.47, "band_gap_eV": 0.0, "states_at_fermi_level_per_eV_per_atom": 0.33, "unenhanced_sommerfeld_coefficient_mJ_per_K2_per_mol_of_atoms": 0.78, "density_g_per_cm3": 6.5, "volume_Å3_per_atom": 16.07, "magnetic_order": "none", "dimensions_of_bonding": 3, "is_polar": false, "nearest_neighbours_Å": {"Cu–Al": 2.81, "Zr–Ga": 2.81}, "neighbours": {"Zr": "4 Ga at 2.81 Å, 4 Cu at 2.85 Å and 4 Al at 2.85 Å [cuboctahedron]", "Cu": "4 Al at 2.81 Å, 4 Zr at 2.85 Å and 4 Ga at 2.85 Å [cuboctahedron]", "Ga": "4 Zr at 2.81 Å, 4 Al at 2.85 Å and 4 Cu at 2.85 Å [cuboctahedron]", "Al": "4 Cu at 2.81 Å, 4 Ga at 2.85 Å and 4 Zr at 2.85 Å [cuboctahedron]"}, "shortest_distances_of_other_pairs_Å": {"Zr–Zr": 3.97, "Cu–Cu": 3.97, "Ga–Ga": 3.97, "Al–Al": 3.97}, "lowest_mixture_of_other_formulas": [{"formula": "ZrCu6Al6", "space_group": "Immm", "share_of_atoms": 0.464, "formation_energy_eV_per_atom": -0.373, "structure_is_from": "Alexandria"}, {"formula": "Zr2CuGa3", "space_group": "Cm", "share_of_atoms": 0.214, "formation_energy_eV_per_atom": -0.595, "structure_is_from": "the Materials Project"}, {"formula": "Zr2Ga2Al", "space_group": "Fdd2", "share_of_atoms": 0.179, "formation_energy_eV_per_atom": -0.681, "structure_is_by_analogy": true}, {"formula": "ZrGa", "space_group": "I4_1/amd", "share_of_atoms": 0.143, "formation_energy_eV_per_atom": -0.724, "structure_is_from": "the Materials Project"}], "energy_above_that_mixture_meV_per_atom": 64}, "structure": {"cell": {"a": 3.968, "b": 3.968, "c": 4.082}, "sites": [["Zr", "1a", 0, 0, 0], ["Cu", "1g", 0, 0.5, 0.5], ["Ga", "1f", 0.5, 0.5, 0], ["Al", "1d", 0.5, 0, 0.5]], "relaxed_in": "r²SCAN", "before_relaxation": {"source": "a calculated one from the Alexandria database", "space_group": "Pmmm", "cell": {"a": 3.994, "b": 4.013, "c": 4.1}, "sites": [["Zr", "1a", 0, 0, 0], ["Cu", "1g", 0, 0.5, 0.5], ["Ga", "1f", 0.5, 0.5, 0], ["Al", "1d", 0.5, 0, 0.5]]}}, "notes_on_the_results": {"notes": ["The formation energy is relative to ω-Zr (lower in r²SCAN than its usual form), fcc Cu, α-Ga and fcc Al.", "No lower state came from starting with parallel or opposed spins."]}, "run_times": {"relaxation_and_ground_state": ["The learned potential PET-MAD, first guess at the structure, which DFT may not use (4 atoms): 11 s on 4 vCPUs (AMD EPYC).", "r²SCAN single point, 12 runs: from 6 s (4 atoms, 128 k-points, spin-polarised) to 18 s (8 atoms, 250 k-points, spin-polarised, light settings) on 4 vCPUs (AMD EPYC), summing to 2.2 min.", "r²SCAN relaxation (4 atoms, 588 k-points, 5 steps): 15 s on 4 vCPUs (AMD EPYC).", "r²SCAN relaxation (4 atoms, 3,168 k-points, 5 steps): 16 s on 16 vCPUs (AMD EPYC).", "r²SCAN single point with band energies (4 atoms, 686 k-points, bands at 530 k-points): 13 s on 4 vCPUs (AMD EPYC).", "Together these used 16 vCPU-minutes."]}}